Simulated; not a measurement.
{"formula": "MnO3Cl", "space_group": "Cmc2_1", "property": "relaxed structure and formation energy", "method": {"name": "r²SCAN+rVV10", "program": "dft", "known_error": "On crystals of molecules or chains in our tests, it missed measured formation enthalpies by 0.07 eV per atom and volumes by 3% on average. Its competing phases and elements may have used any of our builds. Put on one zero, their energies agreed within 0.13 meV per atom in nine of ten, but about one magnetic run in fifty ended in another state."}, "notes": ["The hull is built from a list of measured and predicted phases of these elements, in the same method. Most of those were relaxed by a learned potential and then loosely by DFT, which in a few left the potential's cell as it was.", "In our tests the cohesive energies of 22 transition metals missed by 0.4 eV per atom on average, and a compound carries its elements' errors in proportion.", "The cohesive energy is relative to free atoms, and not to free molecules.", "A label such as O1 counts that element's sites, in the structure's order.", "In a crystal of molecules, the gap in r²SCAN+rVV10 was typically 35 to 45% narrower than by G₀W₀ in our tests."], "structure": {"cell": {"a": 6.822, "b": 9.976, "c": 4.817}, "sites": [["Mn", "4a", 0, 0.1707, 0], ["Cl", "4a", 0, 0.3705, 0.1262], ["O", "4a", 0, 0.1685, 0.6754], ["O", "8b", 0.1883, 0.1016, 0.1164]], "relaxed_in": "r²SCAN+rVV10", "before_relaxation": {"source": "a calculated one from the Materials Project", "space_group": "Cmc2_1", "cell": {"a": 7.435, "b": 10.498, "c": 5.245}, "sites": [["Mn", "4a", 0, 0.1741, 0], ["Cl", "4a", 0, 0.3643, 0.1215], ["O", "4a", 0, 0.1726, 0.6975], ["O", "8b", 0.1752, 0.1066, 0.1071]]}}, "values": {"formation_energy_eV_per_atom": -0.966, "energy_above_hull_meV_per_atom": 336, "cohesive_energy_eV_per_atom": 3.63, "band_gap_eV": 2.03, "gap_is_direct": true, "least_direct_gap_eV": 2.03, "density_g_per_cm3": 2.8, "volume_Å3_per_atom": 16.39, "magnetic_order": "none", "dimensions_of_bonding": 0, "is_polar": true, "nearest_neighbours_Å": {"Mn–O": 1.56, "Mn–Cl": 2.08}, "neighbours": {"Mn": "3 O at 1.56 Å and 1 Cl at 2.08 Å [MnO₃Cl tetrahedron]", "Cl": "1 Mn at 2.08 Å", "O1": "1 Mn at 1.56 Å", "O2": "1 Mn at 1.56 Å"}, "lowest_mixture_of_other_formulas": [{"formula": "MnO2", "space_group": "P4_2/mnm", "share_of_atoms": 0.6, "formation_energy_eV_per_atom": -2.078, "structure_is_from": "the Materials Project"}, {"formula": "Cl2", "space_group": "Cmce", "share_of_atoms": 0.2, "formation_energy_eV_per_atom": -0.207, "structure_is_from": "the Materials Project"}, {"formula": "O2", "space_group": "C2/m", "share_of_atoms": 0.2, "formation_energy_eV_per_atom": -0.068, "structure_is_from": "the Materials Project"}], "energy_above_that_mixture_meV_per_atom": 336}, "notes_on_the_results": {"notes": ["DFT reaches this structure both by itself and after a learned potential has taken the relaxation's first steps. No distortion of lower symmetry was looked for, except any that an order of spins or orbitals brings, so the crystal may be unstable against one.", "The strongest bonds, judged by their lengths, form separate MnClO₃ groups, and the shortest contact between those is O–O at 3.00 Å.", "The formation energy is relative to antiferromagnetic δ-Mn (lower in r²SCAN+rVV10 than its usual form), Cl₂ molecules and O₂ molecules.", "Another structure of this formula, one built by analogy with a form of ReO₃Cl, in space group P2_1/c, lies 8 meV per atom above the crystal.", "No lower state came from starting with parallel or opposed spins.", "The band gap is direct, at Γ."]}, "run_times": {"relaxation_and_ground_state": ["r²SCAN+rVV10 single point, 6 runs (10 atoms): from 10 s (36 k-points, light settings) to 39 s (90 k-points, spin-polarised, light settings) on 4 vCPUs (Intel Xeon), summing to 2.6 min.", "r²SCAN+rVV10 single point, 3 runs (20 atoms, 48 k-points, spin-polarised, light settings): 12 to 19 s each on 16 vCPUs (Intel Xeon), summing to 46 s.", "r²SCAN+rVV10 relaxation, 4 runs (10 atoms): from 14 s (75 k-points, 2 steps) to 34 s (48 k-points, 10 steps) on 4 vCPUs (Intel Xeon), summing to 87 s.", "r²SCAN+rVV10 relaxation (10 atoms, 240 k-points, 2 steps): 7 s on 16 vCPUs (Intel Xeon).", "r²SCAN+rVV10 single point with band energies (10 atoms, 75 k-points, bands at 86 k-points): 11 s on 16 vCPUs (Intel Xeon).", "r²SCAN+rVV10 single point with band energies, 2 runs (10 atoms, 75 k-points): 13 s (bands at 10 k-points) and 20 s (bands at 35 k-points) on 4 vCPUs (Intel Xeon).", "Together these used 35 vCPU-minutes."]}}